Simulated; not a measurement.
{"material": "amorphous Zr₀.₆Nb₀.₄O₂.₂ on 4H-SiC", "family": "amorphous insulators on GaN and silicon carbide", "design": {"channel": "4H-SiC", "host": "Zr", "guest": "Nb", "share": 0.4, "nitrogen": 0}, "what": "one cell of amorphous Zr₀.₆Nb₀.₄O₂.₂", "formula": "Nb12Zr18O66", "method": "Quenched from the melt with the learned potential PET-MAD, which also gave the vibrations, and relaxed with its cell in r²SCAN (our DFT code). The gap with vibrations is from one snapshot, so its difference from the gap at rest is noisy. A gap is at Γ. It passes over one filled level for every 20 anions, and up to as many empty ones that are spread over fewer than ten atoms. The optical permittivity is from r²SCAN in VASP.", "check_against_measurements": {"summary": "Barriers for holes were compared with 18 photoemission values from three groups, mostly of simple oxides on GaN. A change of insulator within one group's values was 0.63 eV off, against 1.03 eV for predicting no change, but among the metal oxides alone it was hardly better than predicting no change. Barriers for electrons failed the same check (1.6 eV off, no better than no change), and oxynitrides, the interface's own dipole and the other properties are unchecked.", "properties": {"barrier for holes": {"bar": "missed, with an error in a change of 0.63 eV, where 0.5 was allowed and predicting no change gives 1.03", "least_change_taken_as_resolved": "0.65 eV"}}, "failed": {"barrier for electrons": "an error in a change of 1.63 eV, against a bar of 0.50 and 1.60 for predicting no change"}}, "known_limit": "Against 12 measured cases on GaN and SiC, ten of this method's conduction edges were within about 0.8 eV, as often high as low. MgO's was about 3 eV too low, and that of an oxide of Al and Ti 1.5 eV too high. So a change in the barrier for electrons between insulators was no better than predicting none.", "caveats": ["By our own rule, a cell is partly crystallised if its cations' strongest Bragg peak is over half a perfect crystal's. Glassy ones have 0.15 to 0.4 of it, and some lie between.", "The hybrid's gaps of these glasses can miss those of real films by about 2 eV either way. Silica's is 9.9 eV against a measured 8.9 (Afanas'ev and Stesmans, 2000), and MgO's barriers on GaN are 2.3 eV for holes and 0.1 for electrons, against a measured 1.2 and 2.8 (Supardan and colleagues, 2019)."], "quench_ps": 14.1, "partly_crystallised": false, "density_g_cm3": 4.37, "optical_permittivity_zz": 4.006, "gap_ev": {"r2scan": 3.857, "hse06": 4.738, "dielectric_dependent_pbe0": 5.504, "dielectric_dependent_pbe0_with_vibrations": 5.235}, "cations": {"Nb": {"anions_around": 5.417, "median_bond_angstrom": 1.961}, "Zr": {"anions_around": 6.222, "median_bond_angstrom": 2.113}}, "largest_force_left_ev_angstrom": 0.02, "structure_from_learned_potential": {"lattice_angstrom": [[11.33, 0.0, 0.0], [0.0, 11.33, 0.0], [0.0, 0.0, 11.33]], "sites_fractional": [["Nb", 0.2182, 0.1576, 0.6626], ["O", 0.3657, 0.6924, 0.993], ["Nb", 0.4716, 0.4977, 0.646], ["O", 0.8317, 0.4413, 0.5406], ["O", 0.9017, 0.3835, 0.7929], ["O", 0.7096, 0.1353, 0.0483], ["Nb", 0.6847, 0.0951, 0.3166], ["Nb", 0.4452, 0.913, 0.6251], ["Zr", 0.8144, 0.7739, 0.2305], ["Zr", 0.5299, 0.4006, 0.9736], ["Zr", 0.3326, 0.7255, 0.4459], ["Zr", 0.7443, 0.0876, 0.5937], ["Zr", 0.1675, 0.0394, 0.0518], ["O", 0.5706, 0.5895, 0.005], ["O", 0.4248, 0.5038, 0.8081], ["O", 0.2035, 0.9026, 0.9238], ["O", 0.6646, 0.2567, 0.2683], ["O", 0.5626, 0.8123, 0.6726], ["Nb", 0.0166, 0.3077, 0.8803], ["O", 0.1628, 0.5726, 0.0547], ["O", 0.9054, 0.2348, 0.9946], ["O", 0.1752, 0.7249, 0.3708], ["O", 0.5437, 0.046, 0.2188], ["O", 0.4545, 0.5088, 0.1851], ["O", 0.7135, 0.7397, 0.8682], ["O", 0.1319, 0.4278, 0.8883], ["Zr", 0.6728, 0.8955, 0.8032], ["O", 0.7918, 0.9342, 0.6707], ["O", 0.3737, 0.8912, 0.7797], ["Zr", 0.4903, 0.1941, 0.7142], ["O", 0.3742, 0.0766, 0.6186], ["O", 0.3345, 0.4172, 0.0041], ["O", 0.018, 0.0335, 0.1532], ["O", 0.9315, 0.6065, 0.92], ["O", 0.5521, 0.9639, 0.9269], ["Zr", 0.5335, 0.1146, 0.0384], ["O", 0.2126, 0.6656, 0.7744], ["O", 0.8115, 0.6515, 0.3678], ["O", 0.2904, 0.8273, 0.5897], ["O", 0.5788, 0.0337, 0.6905], ["Zr", 0.9758, 0.0709, 0.3315], ["O", 0.242, 0.1286, 0.2241], ["O", 0.124, 0.9744, 0.374], ["O", 0.1461, 0.237, 0.0215], ["Nb", 0.8679, 0.0455, 0.04], ["O", 0.4937, 0.2794, 0.1079], ["O", 0.8258, 0.084, 0.4311], ["Nb", 0.1841, 0.3896, 0.0736], ["O", 0.6078, 0.1062, 0.4566], ["O", 0.9928, 0.4234, 0.0897], ["Zr", 0.512, 0.3625, 0.2719], ["O", 0.3195, 0.2288, 0.7696], ["O", 0.3546, 0.0528, 0.0216], ["O", 0.0836, 0.2157, 0.7661], ["O", 0.6255, 0.7267, 0.2009], ["O", 0.4178, 0.7132, 0.2923], ["O", 0.0119, 0.8394, 0.7482], ["Zr", 0.1841, 0.839, 0.7501], ["O", 0.8508, 0.4064, 0.28], ["O", 0.3813, 0.5831, 0.5372], ["O", 0.2105, 0.2206, 0.5135], ["O", 0.4594, 0.8448, 0.1189], ["Zr", 0.7434, 0.5923, 0.9449], ["O", 0.8946, 0.1373, 0.6596], ["Zr", 0.5316, 0.8707, 0.2806], ["Zr", 0.8087, 0.3018, 0.1375], ["O", 0.6167, 0.4687, 0.3767], ["O", 0.0149, 0.0389, 0.9348], ["Nb", 0.9878, 0.5918, 0.0685], ["O", 0.5305, 0.2379, 0.8862], ["O", 0.8213, 0.9003, 0.0941], ["Nb", 0.2215, 0.2386, 0.3342], ["O", 0.8172, 0.6188, 0.112], ["Nb", 0.4814, 0.6633, 0.1285], ["Nb", 0.1033, 0.8413, 0.2773], ["O", 0.6282, 0.5241, 0.6314], ["O", 0.8056, 0.0014, 0.8815], ["Zr", 0.2725, 0.5682, 0.8973], ["O", 0.46, 0.3416, 0.6121], ["O", 0.8403, 0.1289, 0.2144], ["O", 0.7018, 0.9119, 0.3114], ["O", 0.0014, 0.7256, 0.1755], ["O", 0.4581, 0.8716, 0.4511], ["O", 0.1409, 0.0124, 0.6855], ["Zr", 0.7537, 0.3961, 0.6949], ["O", 0.0528, 0.2267, 0.3453], ["O", 0.2033, 0.8879, 0.1562], ["O", 0.6892, 0.4027, 0.066], ["Zr", 0.9511, 0.0023, 0.7622], ["Zr", 0.3812, 0.8859, 0.961], ["Nb", 0.7773, 0.4947, 0.3941], ["O", 0.9349, 0.8788, 0.3169], ["O", 0.6742, 0.4548, 0.8469], ["O", 0.206, 0.3798, 0.2353], ["O", 0.671, 0.2455, 0.6688], ["O", 0.3853, 0.2941, 0.361]]}, "structure_after_r2scan": {"lattice_angstrom": [[11.31, -0.15, 0.165], [-0.15, 11.284, -0.018], [0.165, -0.018, 11.357]], "sites_fractional": [["Nb", 0.2228, 0.1557, 0.6607], ["O", 0.367, 0.6899, 0.9915], ["Nb", 0.4849, 0.5012, 0.64], ["O", 0.8404, 0.4384, 0.537], ["O", 0.9078, 0.3823, 0.7946], ["O", 0.7084, 0.1305, 0.0473], ["Nb", 0.6818, 0.0989, 0.317], ["Nb", 0.4463, 0.9093, 0.6284], ["Zr", 0.8098, 0.7749, 0.2322], ["Zr", 0.5318, 0.3974, 0.9699], ["Zr", 0.3283, 0.7222, 0.4501], ["Zr", 0.7485, 0.0871, 0.5933], ["Zr", 0.1649, 0.0418, 0.0473], ["O", 0.5689, 0.5846, 0.008], ["O", 0.4296, 0.506, 0.8007], ["O", 0.1992, 0.9001, 0.9267], ["O", 0.6631, 0.2597, 0.264], ["O", 0.5609, 0.8086, 0.6744], ["Nb", 0.0205, 0.3055, 0.8793], ["O", 0.1622, 0.5704, 0.0562], ["O", 0.9055, 0.2343, 0.995], ["O", 0.17, 0.7289, 0.3782], ["O", 0.5407, 0.0477, 0.2222], ["O", 0.4503, 0.5112, 0.1954], ["O", 0.7135, 0.7401, 0.8731], ["O", 0.1366, 0.428, 0.8887], ["Zr", 0.6718, 0.8921, 0.8037], ["O", 0.7928, 0.9323, 0.6689], ["O", 0.3711, 0.8876, 0.7819], ["Zr", 0.4947, 0.1946, 0.7106], ["O", 0.3783, 0.074, 0.6199], ["O", 0.3373, 0.4191, 0.0059], ["O", 0.0141, 0.0378, 0.1478], ["O", 0.9338, 0.6047, 0.924], ["O", 0.5496, 0.9613, 0.9259], ["Zr", 0.5328, 0.114, 0.0377], ["O", 0.2102, 0.6624, 0.7772], ["O", 0.8022, 0.6576, 0.3722], ["O", 0.2879, 0.8239, 0.5938], ["O", 0.581, 0.0316, 0.6894], ["Zr", 0.9728, 0.0713, 0.326], ["O", 0.2371, 0.1312, 0.2158], ["O", 0.121, 0.9797, 0.372], ["O", 0.1439, 0.2396, 0.0183], ["Nb", 0.8662, 0.0463, 0.0376], ["O", 0.4951, 0.2809, 0.1059], ["O", 0.8232, 0.0837, 0.4277], ["Nb", 0.1846, 0.3916, 0.0772], ["O", 0.6086, 0.1153, 0.4597], ["O", 0.989, 0.4219, 0.0942], ["Zr", 0.5116, 0.3643, 0.2724], ["O", 0.3242, 0.2338, 0.7633], ["O", 0.3541, 0.0513, 0.0214], ["O", 0.0889, 0.2177, 0.7623], ["O", 0.621, 0.7279, 0.1997], ["O", 0.4076, 0.7175, 0.2902], ["O", 0.0078, 0.8347, 0.7518], ["Zr", 0.18, 0.835, 0.7544], ["O", 0.8426, 0.4186, 0.2802], ["O", 0.3908, 0.5834, 0.5358], ["O", 0.2104, 0.2129, 0.5116], ["O", 0.4593, 0.8445, 0.1173], ["Zr", 0.745, 0.5918, 0.9482], ["O", 0.9, 0.1357, 0.6569], ["Zr", 0.5271, 0.8716, 0.2797], ["Zr", 0.81, 0.3081, 0.1383], ["O", 0.6116, 0.4632, 0.3869], ["O", 0.0144, 0.0421, 0.9298], ["Nb", 0.9866, 0.5912, 0.0724], ["O", 0.5313, 0.2339, 0.8841], ["O", 0.8217, 0.8994, 0.0946], ["Nb", 0.2192, 0.2348, 0.3327], ["O", 0.8149, 0.6197, 0.1149], ["Nb", 0.4771, 0.6626, 0.129], ["Nb", 0.1022, 0.841, 0.2808], ["O", 0.6441, 0.5282, 0.6264], ["O", 0.8051, 0.9988, 0.8804], ["Zr", 0.2768, 0.5644, 0.892], ["O", 0.4734, 0.3436, 0.6085], ["O", 0.838, 0.1344, 0.2134], ["O", 0.697, 0.9153, 0.311], ["O", 0.0013, 0.7234, 0.18], ["O", 0.4579, 0.8665, 0.455], ["O", 0.1431, 0.0095, 0.6907], ["Zr", 0.7645, 0.3977, 0.6944], ["O", 0.0509, 0.2288, 0.3476], ["O", 0.1992, 0.8902, 0.156], ["O", 0.6943, 0.403, 0.0585], ["Zr", 0.9511, 0.9992, 0.7591], ["Zr", 0.3776, 0.8825, 0.9634], ["Nb", 0.7721, 0.499, 0.4021], ["O", 0.9326, 0.881, 0.3155], ["O", 0.676, 0.4574, 0.8435], ["O", 0.206, 0.3798, 0.2363], ["O", 0.679, 0.2458, 0.6695], ["O", 0.3827, 0.2899, 0.3589]]}, "run_times": ["r²SCAN and HSE06 on the channel's crystal in our DFT code (8 atoms): 8 s on 16 vCPUs (Intel Xeon).", "melt, quench and vibrations of the glass with PET-MAD, 6 runs (96 atoms): 1,374 to 2,342 s each on 4 vCPUs (AMD EPYC).", "r²SCAN relaxation of the glass in our DFT code, 6 runs (96 atoms): 196 to 757 s each on 16 vCPUs (Intel Xeon).", "levels of the glass in our DFT code, once with HSE06 and twice with dielectric-dependent PBE0, 6 runs (96 atoms): 239 to 352 s each on 16 vCPUs (AMD EPYC, Intel Xeon).", "melt and quench of the insulator on the channel with PET-MAD, 10 runs (276 atoms): 1,049 to 2,522 s each on 16 vCPUs (AMD EPYC, Intel Xeon).", "r²SCAN relaxation of the stack in our DFT code, 10 runs (372 atoms): 208 to 604 s each on 16 vCPUs (Intel Xeon)."]}